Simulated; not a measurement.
{"formula": "La4Ag2C", "space_group": "C2/m", "property": "magnetic moments under pressure", "method": {"name": "r²SCAN, from cells of slightly less and more volume with the shape and atoms relaxed, at 0 K", "program": "dft", "known_error": "In our tests of r²SCAN on three strongly magnetic metals, the net moment's fall with pressure was within 12% of the measured one in two of them, but three times too small in YFe₂, and in 29 crystals whose d ln m/d ln V was 1 or more, another meta-GGA found no magnetic order in half, and typically differed by a factor of two in the rest."}, "caution": "The crystal's structure or ground state is in some doubt; see the notes after the results.", "values": {"log_moment_slope_with_log_volume": 1.78, "hydrostatic_bulk_modulus_GPa": 44.4}, "structure": {"cell": {"a": 13.865, "b": 3.944, "c": 8.79, "beta": 125.72}, "sites": [["La", "4i", 0.0876, 0, 0.3518], ["La", "4i", 0.3522, 0, 0.9368], ["Ag", "4i", 0.3785, 0, 0.3307], ["C", "2a", 0, 0, 0]], "relaxed_in": "r²SCAN", "starting_structure": "a calculated one from the Alexandria database"}, "ground_state": {"method": "r²SCAN", "program": "dft", "energy_above_hull_meV_per_atom": 11, "magnetic_order": "ferromagnetic", "kind_of_order_is_decided_in_this_method": false}, "notes_on_the_results": {"notes": ["With 2% less and more volume (steps of 0.02 in ln V), and the shape and atoms relaxed, in the same magnetic order, the pressure changes by +0.91 and −0.86 GPa, which is a bulk modulus of 44.4 GPa. Each 1% of volume changes a by 0.44%, b by 0.40% and c by 0.29%, and the angles too.", "The integral of the spin density's size, which is 0.23 μB per atom, changes by −3.98% when squeezed and by +3.16% when stretched, so d ln m/d ln V is 1.78. The net moment changes by −0.035 and +0.021 μB per formula unit.", "The remaining notes are on the crystal's structure and ground state.", "The magnetic order is undecided, since a rougher run with opposed spins, which are slight within the atomic spheres, ended near or below parallel spins and wasn't followed up. DFT often gives a metal weak moments that the real one lacks, so this one's may not be real."]}, "run_times": {"this_property": ["r²SCAN relaxation in a fixed cell, 9 runs (7 atoms, 480 k-points, spin-polarised): from 32 s (2 steps) to 1.7 min (3 steps) on 16 vCPUs, summing to 8.1 min."]}}